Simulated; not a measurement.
{"series": "Knocking atoms off bare Ge(100), with buckled dimers (p(2×2)), then modified (added HBr: 1 in the cell, or 0.8 per nm²), along the normal", "what_changes": "the kicked atoms", "about": "These values are gathered from the members' own records, and the series may have further members that aren't given here. A pair of members is compared in the methods that have both. The methods disagree on it if two put it in opposite orders, each by more than any stated margin, and it's otherwise too close to tell if one is within that margin. Signs are counted likewise. A percentage is null where the mean size is within the margin. Agreement between methods doesn't show that they're right.", "quantities": [{"quantity": "the least kick that takes it off, in eV", "methods_and_checks": ["Molecular dynamics in r²SCAN in VASP, on few k-points, with each threshold found to within 3%. Where surfaces are compared, each has one site, chosen for its few bonds to the host, and beside a foreign atom if any is. It needn't be the easiest site. A group's atoms all get the same velocity, and the threshold for a recoil of just one of them could be quite different. A sample was searched again in other functionals. Three thresholds in r²SCAN were checked against electron-beam damage. A threshold's largest part is the energy to free an atom, which was checked by 24 elements' cohesive energies, without zero-point or spin–orbit terms. In r²SCAN those are a mean of 0.36 eV (6%) off, and the differences between elements 0.51 eV (25%), of which 94% have the right sign. The three thresholds meet the marks that were set beforehand, but those differences miss theirs, of 20%, so a comparison between elemental solids is rough."], "members": [{"member": "Br from atom 73, with 1 bond to Ge", "r²SCAN": 3.76}, {"member": "GeBr from atom 65, with 3 bonds to Ge", "r²SCAN": 6.97}]}, {"quantity": "the frozen removal energy, in eV", "methods_and_checks": ["In VASP, on few k-points. The energy to take the kicked atoms far away with every atom frozen, theirs and the slab's, as single points on the r²SCAN structure. The slab and the free atoms are each neutral, and each the lowest that a few starting spins led to. The other methods start from r²SCAN's electronic states, and only rVV10 has long-range dispersion. Nothing relaxes, so it's more than a desorption energy. It can't be measured."], "members": [{"member": "Br from atom 73, with 1 bond to Ge", "r²SCAN": 3.32, "r²SCAN+rVV10": 3.42, "PBEsol": 3.47, "RPBE": 2.99, "HSE06": 3.27}, {"member": "GeBr from atom 65, with 3 bonds to Ge", "r²SCAN": 5.02, "r²SCAN+rVV10": 5.26, "PBEsol": 4.89, "RPBE": 3.93, "HSE06": 5.13}], "agreement": {"margin": 0.1, "all methods": {"on_each_member's_sign": {"agree": 2, "disagree": 0}, "on_each_pair's_order": {"agree": 1, "disagree": 0}}, "r²SCAN+rVV10 against r²SCAN": {"on_each_member's_sign": {"agree": 2, "disagree": 0}, "on_each_pair's_order": {"agree": 1, "disagree": 0}, "mean_difference": 0.17, "mean_absolute_difference_as_percent_of_the_mean_size": 4.1, "mean_absolute_difference_in_changes_between_members_as_percent_of_their_mean_size": 8.2}, "PBEsol against r²SCAN": {"on_each_member's_sign": {"agree": 2, "disagree": 0}, "on_each_pair's_order": {"agree": 1, "disagree": 0}, "mean_difference": 0.01, "mean_absolute_difference_as_percent_of_the_mean_size": 3.4, "mean_absolute_difference_in_changes_between_members_as_percent_of_their_mean_size": 16.5}, "RPBE against r²SCAN": {"on_each_member's_sign": {"agree": 2, "disagree": 0}, "on_each_pair's_order": {"agree": 1, "disagree": 0}, "mean_difference": -0.71, "mean_absolute_difference_as_percent_of_the_mean_size": 17.0, "mean_absolute_difference_in_changes_between_members_as_percent_of_their_mean_size": 44.7}, "HSE06 against r²SCAN": {"on_each_member's_sign": {"agree": 2, "disagree": 0}, "on_each_pair's_order": {"agree": 1, "disagree": 0}, "mean_difference": 0.03, "mean_absolute_difference_as_percent_of_the_mean_size": 1.9, "mean_absolute_difference_in_changes_between_members_as_percent_of_their_mean_size": 9.4}}}]}